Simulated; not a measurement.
{"formula": "Y3InN", "space_group": "P6_3/mmc", "property": "relaxed structure and formation energy", "method": {"name": "r²SCAN", "program": "dft", "known_error": "On compounds other than oxides and halides in our tests, it missed measured formation enthalpies by 0.06 eV per atom and volumes by 1.6% on average. Its competing phases and elements may have used any of our builds. Put on one zero, their energies agreed within 0.13 meV per atom in nine of ten, but about one magnetic run in fifty ended in another state."}, "notes": ["A learned potential took the relaxation's first steps, and DFT finished it. No distortion of lower symmetry was looked for, except any that an order of spins or orbitals brings, so the crystal may be unstable against one.", "The hull is built from a list of measured and predicted phases of these elements, in the same method. Most of those were relaxed by a learned potential and then loosely by DFT, which in a few left the potential's cell as it was.", "In our tests the cohesive energies of 22 transition metals missed by 0.4 eV per atom on average, and a compound carries its elements' errors in proportion.", "The states at the Fermi level are averaged over about 0.1 eV.", "The formation energy is relative to hcp Y (ferromagnetic in r²SCAN, unlike the real metal; the moments lower that metal by about 40 meV per Y atom), tetragonal In and N₂ molecules.", "r²SCAN can give a metal moments that are too large, or that the real one lacks, and can choose the wrong order."], "caution": "Some of these results are doubtful; see the notes after them.", "structure": {"cell": {"a": 6.754, "c": 5.822}, "sites": [["Y", "6h", 0.8383, 0.6766, 0.25], ["In", "2c", "1/3", "2/3", 0.25], ["N", "2a", 0, 0, 0]], "relaxed_in": "r²SCAN", "before_relaxation": {"source": "a calculated one from the Alexandria database", "space_group": "P6_3/mmc", "cell": {"a": 6.797, "c": 5.822}, "sites": [["Y", "6h", 0.8388, 0.6776, 0.25], ["In", "2c", "1/3", "2/3", 0.25], ["N", "2a", 0, 0, 0]]}}, "values": {"formation_energy_eV_per_atom": -1.102, "energy_above_hull_meV_per_atom": 77, "cohesive_energy_eV_per_atom": 5.01, "band_gap_eV": 0.0, "states_at_fermi_level_per_eV_per_atom": 0.31, "unenhanced_sommerfeld_coefficient_mJ_per_K2_per_mol_of_atoms": 0.74, "density_g_per_cm3": 5.71, "volume_Å3_per_atom": 23.0, "magnetic_order": "ferromagnetic", "kind_of_order_is_decided_in_this_method": false, "net_moment_μB_per_formula_unit": 0.98, "dimensions_of_bonding": 3, "is_polar": false, "nearest_neighbours_Å": {"Y–N": 2.39, "Y–In": 3.38}, "neighbours": {"Y": "2 N at 2.39 Å (75° apart), 8 Y (2 at 3.28, 4 at 3.47 and 2 at 3.48 Å) and 4 In (2 at 3.38 and 2 at 3.54 Å)", "In": "12 Y (6 at 3.38 and 6 at 3.54 Å) [anticuboctahedron]", "N": "6 Y at 2.39 Å [NY₆ octahedron, angles 87 to 93°]"}, "lowest_mixture_of_other_formulas": [{"formula": "Y2In", "space_group": "P6_3/mmc", "share_of_atoms": 0.6, "formation_energy_eV_per_atom": -0.495, "structure_is_from": "the Materials Project"}, {"formula": "YN", "space_group": "Fm-3m", "share_of_atoms": 0.4, "formation_energy_eV_per_atom": -1.959, "structure_is_from": "the Materials Project"}], "energy_above_that_mixture_meV_per_atom": -21}, "notes_on_the_results": {"notes": ["The crystal lies 77 meV per atom above another structure of this formula, one built by analogy with a form of Dy₃InN, in space group Pm-3m. That structure has a formation energy of −1.178 eV per atom and 22.3 Å³ per atom, and is listed with 5 atoms in its primitive cell. On its own mesh of k-points, that structure's gap is zero in r²SCAN.", "The magnetic order is undecided, since a rougher run with opposed spins, which are slight within the atomic spheres, ended near or below parallel spins and wasn't followed up."]}, "run_times": {"relaxation_and_ground_state": ["The learned potential PET-MAD, first guess at the structure, which DFT may not use (10 atoms): 15 s on 4 vCPUs (AMD EPYC).", "r²SCAN single point, 9 runs (10 atoms): from 9 s (162 k-points, light settings) to 29 s (162 k-points, spin-polarised, light settings) on 4 vCPUs (AMD EPYC), summing to 2.5 min.", "r²SCAN single point, 3 runs (spin-polarised): from 12 s to 14 s (both of those: 20 atoms, 108 k-points, light settings) on 16 vCPUs (AMD EPYC), summing to 39 s.", "r²SCAN relaxation, 2 runs (10 atoms, 252 k-points, 5 steps): 9 s and 12 s (spin-polarised) on 16 vCPUs (AMD EPYC).", "r²SCAN single point with band energies (10 atoms, 576 k-points, bands at 102 k-points, spin-polarised): 16 s on 16 vCPUs (AMD EPYC).", "Together these used 31 vCPU-minutes."]}}